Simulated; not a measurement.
{"formula": "ZnIn8Bi2", "space_group": "Immm", "property": "relaxed structure and formation energy", "method": {"name": "r²SCAN", "program": "dft", "known_error": "On alloys and other crystals with few anions or none in our tests, it missed measured formation enthalpies by 0.05 eV per atom and volumes by 1.5% on average. Its competing phases and elements may have used any of our builds. Put on one zero, their energies agreed within 0.13 meV per atom in nine of ten, but about one magnetic run in fifty ended in another state."}, "notes": ["DFT took every step of the relaxation. No distortion of lower symmetry was looked for, except any that an order of spins or orbitals brings, so the crystal may be unstable against one.", "The hull is built from a list of measured and predicted phases of these elements, in the same method. Most of those were relaxed by a learned potential and then loosely by DFT, which in a few left the potential's cell as it was.", "Without spin–orbit coupling, which lowers free atoms of Tl, Pb, Bi and Po, the cohesive energy is too high.", "The states at the Fermi level are averaged over about 0.1 eV.", "A label such as In1 counts that element's sites, in the structure's order.", "The formation energy is relative to hcp Zn, tetragonal In and rhombohedral Bi.", "Our list of phases has no other structure of this formula, so none was compared."], "caution": "Some of these results are doubtful; see the notes after them.", "structure": {"cell": {"a": 4.418, "b": 8.311, "c": 16.443}, "sites": [["Zn", "2a", 0, 0, 0], ["In", "4h", 0, 0.1825, 0.5], ["In", "4j", 0.5, 0, 0.1147], ["In", "8l", 0, 0.2983, 0.1356], ["Bi", "4i", 0, 0, 0.258]], "relaxed_in": "r²SCAN", "before_relaxation": {"source": "a calculated one from the Alexandria database", "space_group": "Immm", "cell": {"a": 5.078, "b": 7.627, "c": 15.923}, "sites": [["Zn", "2a", 0, 0, 0], ["In", "4h", 0, 0.2018, 0.5], ["In", "4j", 0.5, 0, 0.1465], ["In", "8l", 0, 0.2894, 0.1292], ["Bi", "4i", 0, 0, 0.2771]]}}, "values": {"formation_energy_eV_per_atom": 0.041, "energy_above_hull_meV_per_atom": 83, "cohesive_energy_eV_per_atom": 2.25, "band_gap_eV": 0.0, "states_at_fermi_level_per_eV_per_atom": 0.44, "unenhanced_sommerfeld_coefficient_mJ_per_K2_per_mol_of_atoms": 1.05, "density_g_per_cm3": 7.71, "volume_Å3_per_atom": 27.44, "magnetic_order": "none", "formation_energy_with_spin_orbit_eV_per_atom": 0.04, "band_gap_with_spin_orbit_eV": 0.0, "states_at_fermi_level_with_spin_orbit_per_eV_per_atom": 0.45, "dimensions_of_bonding": 3, "is_polar": false, "nearest_neighbours_Å": {"Zn–In": 2.9, "In–In": 3.03, "In–Bi": 3.19}, "neighbours": {"Zn": "12 In (4 at 2.90, 4 at 3.33 and 4 at 3.44 Å) [distorted cuboctahedron]", "In1": "7 In (1 at 3.03, 4 at 3.14 and 2 at 3.24 Å) and 2 Zn at 3.44 Å", "In2": "2 Zn at 2.90 Å (99° apart), 2 Bi at 3.23 Å and 6 In (2 at 3.24 and 4 at 3.34 Å)", "In3": "5 In (2 at 3.14, 2 at 3.34 and 1 at 3.35 Å), 3 Bi (1 at 3.19 and 2 at 3.28 Å) and 1 Zn at 3.33 Å", "Bi": "8 In (2 at 3.19, 2 at 3.23 and 4 at 3.28 Å)"}, "lowest_mixture_of_other_formulas": [{"formula": "In", "space_group": "Cmce", "share_of_atoms": 0.545, "formation_energy_eV_per_atom": -0.019, "lies_below_the_elements_reference": true, "structure_is_by_analogy": true}, {"formula": "InBi", "space_group": "F-43m", "share_of_atoms": 0.364, "formation_energy_eV_per_atom": -0.087, "structure_is_from": "the Materials Project"}, {"formula": "Zn", "share_of_atoms": 0.091}], "energy_above_that_mixture_meV_per_atom": 83}, "notes_on_the_results": {"notes": ["The values with spin–orbit coupling rest on a further run, with no atom moved. All the others leave it out. The coupling's change in the states at the Fermi level is only rough, above all near a band's edge, since its tetrahedra aren't corrected for the bands' curvature.", "The crystal's relaxation moved far from the starting structure.", "Started from a learned potential's guess instead, DFT relaxes the crystal into another form, which isn't clearly lower.", "The InBi in the mixture lies 63 meV per atom below a measured form, which is in space group P4/nmm (COD 9008957).", "No moments survive from a start with parallel spins."]}, "run_times": {"relaxation_and_ground_state": ["The learned potential PET-MAD, first guess at the structure, which DFT may not use (11 atoms): 11 s on 4 vCPUs (AMD EPYC).", "r²SCAN single point, 7 runs (11 atoms): from 20 s (135 k-points, light settings) to 41 s (288 k-points) on 4 vCPUs (Intel Xeon), summing to 3.2 min.", "r²SCAN relaxation, 5 runs (11 atoms): from 12 s (135 k-points, 2 steps) to 61 s (320 k-points, 7 steps) on 16 vCPUs, summing to 2.0 min.", "r²SCAN relaxation, 2 runs (11 atoms, 48 k-points): 22 s (3 steps) and 32 s (7 steps) on 4 vCPUs (Intel Xeon).", "r²SCAN single point with band energies (11 atoms, 160 k-points, bands at 123 k-points): 19 s on 16 vCPUs (Intel Xeon).", "r²SCAN single point with density of states (11 atoms, 80 k-points, 640-point k-mesh for the density of states): 21 s on 16 vCPUs (Intel Xeon).", "r²SCAN+SOC single point with density of states (11 atoms, 80 k-points, 640-point k-mesh for the density of states): 51 s on 16 vCPUs (Intel Xeon).", "Together these used 74 vCPU-minutes."]}}